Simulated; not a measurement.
{"formula": "Hf2Ge0.25Ni0.75", "space_group": "I4/mcm", "property": "random alloy", "of": {"alloy": "Hf2Ge1-xNix", "x": 0.75}, "method": {"name": "r²SCAN on a special quasirandom cell of 60 atoms, at 0 K and without the entropy of mixing", "program": "The DFT code, and icet 4.0 for the arrangement", "known_error": "We have no test on such alloys, and in our tests on eight alloys of two metals, the mixing energy missed the measured or fitted one by 17 meV per atom on average, and by 48 in Cu–Au."}, "notes": ["The distances are means over each shared site's 10 nearest atoms."], "values": {"mixing_energy_meV_per_atom": 30.4, "interaction_parameter_eV_per_shared_site": 0.486, "formation_energy_eV_per_atom": -0.389, "density_g_per_cm3": 12.77, "volume_Å3_per_atom": 18.17, "volume_above_vegards_law_percent": 0.5, "mean_nearest_neighbour_distances_Å": {"Hf–Ge": 2.79, "Hf–Ni": 2.74, "Ge–Ge": 2.85, "Ge–Ni": 2.64, "Ni–Ni": 2.57}}, "structure": {"cell": {"a": 6.46, "c": 5.224}, "sites": [["Hf", "8h", 0.1613, 0.6613, 0], [{"Ge": 0.25, "Ni": 0.75}, "4a", 0, 0, 0.25]], "relaxed_in": "r²SCAN", "starting_structure": "one between the relaxed Hf2Ge and Hf2Ni, both begun in the structure of Hf2Ge, which is a calculated one from the Materials Project"}, "ground_state": {"method": "r²SCAN", "program": "dft", "energy_above_hull_meV_per_atom": 40}, "notes_on_the_results": {"notes": ["Among measured and predicted phases the hull is of HfNi (Cmcm), Hf2Ge (I4/mcm) and Hf, and lies 10 meV per atom below the end members in this structure, from which the mixing energy is taken.", "The mixing energy takes the end members on their usual meshes, and would be 30.7 meV per atom with them on the cell's own k-points. In our tests on small cells of metals, the k-points left errors of up to 4 meV per atom in the mixing energy.", "Neither end member was found to have moments, and the cell was calculated without spin. Another cell, which was started with parallel spins on Ni, gave a mixing energy of 30.4 meV per atom, at x = 0.75.", "The structure is the supercell's average, in Hf2Ge's symmetry, and the atoms lie up to 0.13 Å from its sites. A learned potential took the relaxation's first steps, and DFT finished it.", "The formation energy is relative to hcp Hf, diamond Ge and ferromagnetic fcc Ni."]}, "run_times": {"this_property": ["r²SCAN single point, 5 runs (6 atoms): from 4 s (96 k-points, spin-polarised) to 35 s (768 k-points) on 4 vCPUs, summing to 60 s.", "r²SCAN relaxation (6 atoms, 7×7×7 k-mesh, 5 steps): 7 s on 4 vCPUs (Intel Xeon 6975P-C).", "r²SCAN relaxation (6 atoms, 768 k-points, 4 steps): 7 s on 16 vCPUs (AMD EPYC).", "r²SCAN single point with band energies (6 atoms, 360 k-points, bands at 216 k-points): 22 s on 4 vCPUs (Intel Xeon Platinum 8259CL).", "r²SCAN single point with density of states (6 atoms, 6×6×6 k-mesh, 12×12×12 k-mesh for the density of states): 20 s on 4 vCPUs (Intel Xeon Platinum 8488C).", "r²SCAN+SOC single point with density of states (6 atoms, 6×6×6 k-mesh, 12×12×12 k-mesh for the density of states): 34 s on 4 vCPUs (AMD EPYC).", "The learned potential PET-OMat, first guess at the structure, which DFT may not use (6 atoms): 11 s on 4 vCPUs (AMD EPYC).", "r²SCAN single point, 13 runs: from 6 s (6 atoms, 288 k-points, light settings) to 47 s (6 atoms, 1,000 k-points) on 4 vCPUs (AMD EPYC), summing to 3.8 min.", "r²SCAN single point, 3 runs: from 32 s (6 atoms, 1,000 k-points) to 10 min (60 atoms, 100 k-points) on 16 vCPUs (AMD EPYC), summing to 18 min.", "r²SCAN relaxation (6 atoms, 320 k-points, 6 steps): 17 s on 4 vCPUs (AMD EPYC).", "r²SCAN relaxation (60 atoms, 48 k-points, 5 steps): 9.1 min on 16 vCPUs (AMD EPYC).", "r²SCAN relaxation, 2 runs (60 atoms, 48 k-points, spin-polarised, 5 steps): 11 to 13 min each on 32 vCPUs (AMD EPYC).", "r²SCAN single point with band energies (6 atoms, 432 k-points, bands at 216 k-points): 17 s on 4 vCPUs (AMD EPYC).", "The learned potential PET-OMat, relaxations of the shaken end members, with the choice of their supercell (60 atoms): 22 s on 4 vCPUs (AMD EPYC).", "icet and the learned potential PET-OMat, search for a special quasirandom structure, and its relaxation to start DFT from (60 atoms): 25 s on 4 vCPUs (AMD EPYC).", "Together these used 20 vCPU-hours.", "Of these, the runs added for a random alloy's supercell (methods run: r²SCAN, a learned potential) used 20 vCPU-hours.", "A calculation may also rest on runs that weren't added for it.", "Its runs, timed or not, include those on its pure end members."]}}